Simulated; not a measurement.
{"formula": "Pd3Ag2S", "space_group": "P4_132", "property": "Bader charges", "method": {"name": "r²SCAN, with Bader's analysis of the density", "program": "our DFT code", "known_error": "In our tests on over 100 crystals, our DFT code's and VASP's mean charges of an element differed by 0.01 e in the median, and by about 0.3 e at most, in perchlorates, where our DFT code's match a calculation with all the electrons."}, "notes": ["A Bader charge is not an oxidation state: in a salt it's usually smaller, and in an alloy it also counts how the atoms share the space.", "Our own script averages the atoms' charges, and gives any maximum of the density on a bond between two like atoms of a non-metal or metalloid to those atoms.", "Electrons between the atoms, as in an electride, count as an atom's unless the density has a maximum there."], "structure": {"cell": {"a": 7.284}, "sites": [["Pd", "12d", 0.125, 0.1946, 0.4446], ["Ag", "8c", 0.0586, 0.0586, 0.0586], ["S", "4a", 0.375, 0.375, 0.375]], "relaxed_in": "r²SCAN", "starting_structure": "a calculated one from the Materials Cloud three-dimensional crystals database, as copied in the data set Massive Atomic Diversity"}, "values": {"mean_charges_e": {"Pd": 0.05, "Ag": 0.13, "S": -0.43}, "mean_basin_volumes_Å3": {"Pd": 16.4, "Ag": 17.0, "S": 13.5}}, "ground_state": {"method": "r²SCAN", "program": "our DFT code", "energy_above_hull_meV_per_atom": 0, "magnetic_order": "none"}, "run_times": {"this_property": ["Our DFT code, r²SCAN single point with Bader charges (24 atoms, 256 k-points): 74 s on 4 vCPUs (AMD EPYC)."]}}